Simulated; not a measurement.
{"formula": "KTlTiF6", "space_group": "P312", "property": "electric field gradients and quadrupole couplings", "method": {"name": "r²SCAN", "program": "dft", "known_error": "In our tests on 74 crystals, 83 quadrupole couplings of various elements lay typically 10% from the measured ones, and within 25% four times in five, though small ones can be far off."}, "notes": ["The gradients are for atoms at rest. Vzz is the tensor's principal value of largest size. A coupling is the size of eQVzz/h, for the isotope's tabulated quadrupole moment Q (Stone, IAEA, INDC(NDS)-0833, 2021).", "Spin–orbit coupling is left out, which can move the gradients at and beside Tl. In our tests it moved some heavy elements' by next to nothing, and Bi's in Bi₂Se₃ by over half.", "We haven't compared a gradient at Tl with measurement, so the known error doesn't cover it.", "The remaining notes are on the crystal's structure and ground state.", "The gap of a halide in r²SCAN is typically 25 to 35% too narrow, by our tests."], "values": {"sites": {"K": {"Vzz_1e21_V_per_m2": 2.57, "asymmetry": 0.0, "isotope": "39K", "quadrupole_coupling_size_MHz": 3.74, "highest_NQR_line_MHz": 1.87}, "Tl": {"Vzz_1e21_V_per_m2": 1.95, "asymmetry": 0.0}, "Ti": {"Vzz_1e21_V_per_m2": 0.77, "asymmetry": 0.0, "Vzz_axis": "along c", "isotope": "49Ti", "quadrupole_coupling_size_MHz": 4.63, "highest_NQR_line_MHz": 0.992}, "F": {"Vzz_1e21_V_per_m2": 4.98, "asymmetry": 0.24}}}, "structure": {"cell": {"a": 6.212, "c": 5.147}, "sites": [["K", "1a", 0, 0, 0], ["Tl", "1d", "1/3", "2/3", 0.5], ["Ti", "1e", "2/3", "1/3", 0], ["F", "6l", 0.4173, 0.0842, 0.7936]], "relaxed_in": "r²SCAN", "starting_structure": "a calculated one from the Alexandria database"}, "ground_state": {"method": "r²SCAN", "program": "dft", "energy_above_hull_meV_per_atom": 50, "magnetic_order": "none"}, "run_times": {"this_property": ["r²SCAN single point with electric field gradients (9 atoms, 252 k-points): 17 s on 4 vCPUs (Intel Xeon)."]}}